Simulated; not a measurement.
{"material": "amorphous SiO₂/largely crystalline HfO₂ with an oxide layer of 75% Sr and 25% Ho", "family": "dipole layers between amorphous silica and largely crystalline hafnia", "design": {"dopant": "Sr", "codopant": "Ho", "share": 25}, "added_cations_1e14_per_cm2": {"Ho": 1.81, "Sr": 5.44}, "method": "Learned potentials made this structure. NEP89 quenched the two films, and PET-MAD relaxed them, and then, with every mass set to 25 u, melted the middle of the stack at 5000 K, held it at 3200 K for 4.5 ps, cooled it to 1400 K in 9 ps and then to 100 K, and relaxed it. r²SCAN in our DFT code at 500 eV (PAW, Γ point, dipole correction) then relaxed it for up to 12 steps, towards 0.12 eV/Å. Atoms tagged 0 stayed where the potentials put them, and those tagged 2 moved as one body. The undoped stacks' and crystalline oxides' values were calculated beforehand in our DFT code, with the same PAW files. A threshold shift is the vacuum step of a blank, which is the same stack with a layer of HfO₂, less this stack's. The learned potential is poor for open 4f shells, so it melted Y in place of Ho, and only the DFT relaxation tells the two apart. There Ho is trivalent, with its 4f electrons held in the core, so their levels are left out of the gap.", "check_against_measurements": "This method missed its check: for six elements, differences between mean shifts were 0.32 V off, where 0.25 was allowed and predicting no change gives 0.44. That supports a large change's direction, and not its size. The other quantities are unchecked. No measured shift was compared for Ho. Measured with Sr alone, in other stacks: the most negative of five caps of unknown dose (Kirsch et al., Applied Physics Letters, 2008), whose shifts were 0.25 to 0.6 V in size (Sivasubramani et al., VLSI Symposium 2007).", "limits": "There is no silicon channel, gate metal or fixed charge, and the layer was put at the interface by hand. The potentials have no explicit long-range electrostatics. PET-MAD's energies favour large dipoles more than r²SCAN's do, so it probably exaggerates differences between layers. The slab's free faces can set its gap. The melt's height is fixed by an assumed volume for each oxide, which the added thickness mostly repeats.", "note": "This is one small glass. Its step scatters from glass to glass by 0.6 to 1.2 V, depending on the layer, so only the mean of many is a prediction. A state's shares are as our DFT code divides it among the atoms, and another division would give other shares.", "caution": "Some of these results are doubtful; see the notes after them.", "zero_of_the_shifts": "The blank only adds HfO₂ to HfO₂, which should shift nothing, yet its vacuum step lies 0.26 ± 0.05 V from that of the stack with no layer, for an unknown cause. So the zero of these shifts is unsure by about that much, and those from the blank were mostly more negative than the measured ones.", "threshold_shift_of_all_cells_V": {"mean": -0.954, "standard_error": 0.081, "cells": 128, "mean_from_the_stack_with_no_layer": -0.689}, "r2SCAN": {"vacuum_step_hafnia_less_silica_eV": -0.272, "slab_gap_eV": 4.071, "highest_filled_state_shares": {"O": 0.95, "Si": 0.0, "Hf": 0.05, "Sr": 0.0, "Ho": 0.0}, "lowest_empty_state_shares": {"O": 0.64, "Si": 0.07, "Hf": 0.06, "Sr": 0.13, "Ho": 0.1}, "threshold_shift_V": -1.094, "largest_force_left_eV_per_angstrom": 0.264, "dopants": {"Ho": {"effective_coordination_number": 5.19, "oxygen_bond_angstrom": 2.257, "share_of_its_oxygens_on_Si": 0.82, "share_of_its_oxygens_on_Hf": 0.64}, "Sr": {"effective_coordination_number": 5.15, "oxygen_bond_angstrom": 2.532, "share_of_its_oxygens_on_Si": 0.57, "share_of_its_oxygens_on_Hf": 0.67}}, "Si_O_Si_bridges": 39, "oxygens_on_one_Si": 18, "O_O_bonds": 0}, "structure_from_the_learned_potentials": {"cell_angstrom": [10.5, 10.5, 29.0], "elements": "O O O O O Si Si O Si Si Si Si O O O O O O Si O O O Si O Si Si O Si Si O O O O O O Si O O O O Si O O O O Si Si Si O O O Si Si Si O O O O O O O Si O O O Si O O Si Si O O Hf O O O Hf Hf O O O O Hf O O Hf O O Hf O Hf O O O Hf O O O O O Hf Hf O O O O O O O Hf O O O O O O O Hf Hf Hf Hf O O O O O Hf O O Hf Hf O O Hf Hf O O Hf Hf O Hf Hf O O Sr O O O Sr Ho O Ho O O Sr O Sr Sr O Sr O", "tags": "00011101110100101100001110110011101000110001010010101100001001111000111112211211212111211122221112222112222221121112112221112222221211211211122111111111111111111", "positions_angstrom": [[0.65, 7.372, 8.549], [7.923, 1.244, 8.778], [8.606, 9.774, 5.765], [2.292, 9.624, 15.469], [2.734, 9.924, 10.839], [7.35, 7.162, 9.899], [7.054, 9.508, 6.208], [6.457, 8.453, 10.33], [8.29, 2.814, 9.16], [6.069, 4.405, 10.892], [3.577, 5.791, 7.14], [5.152, 1.924, 14.356], [9.646, 9.429, 8.072], [1.666, 3.479, 5.213], [8.92, 7.593, 10.097], [0.365, 2.667, 7.311], [0.516, 3.434, 12.228], [2.93, 5.53, 11.306], [6.63, 6.561, 6.943], [2.725, 1.775, 6.834], [2.504, 6.864, 6.541], [7.392, 6.573, 8.388], [8.909, 8.642, 17.631], [5.432, 0.749, 15.447], [7.81, 0.777, 13.209], [6.426, 0.661, 8.515], [5.683, 0.393, 9.92], [0.658, 2.803, 10.729], [10.016, 9.482, 6.504], [9.395, 3.806, 5.44], [0.983, 1.233, 11.163], [9.786, 2.885, 9.86], [3.908, 1.617, 13.374], [0.58, 0.2, 6.321], [7.52, 0.026, 11.79], [1.262, 1.297, 7.324], [8.175, 3.65, 7.753], [7.003, 2.709, 5.514], [6.699, 5.954, 10.749], [4.708, 4.17, 9.962], [0.353, 3.848, 6.164], [1.536, 0.612, 8.753], [5.041, 6.431, 7.232], [5.731, 4.288, 12.438], [3.737, 4.37, 6.394], [10.347, 2.645, 13.536], [5.783, 1.675, 5.823], [3.136, 2.977, 5.829], [6.692, 1.913, 13.648], [4.432, 2.27, 5.096], [1.535, 6.671, 17.91], [7.929, 3.869, 6.167], [3.125, 4.649, 9.995], [1.403, 10.465, 10.197], [6.676, 9.743, 7.78], [6.801, 7.912, 6.038], [5.627, 1.62, 7.458], [6.175, 0.134, 5.381], [9.144, 1.702, 12.983], [0.434, 5.36, 6.781], [0.163, 8.031, 6.088], [10.072, 8.383, 9.252], [0.285, 9.306, 10.356], [7.223, 3.423, 10.231], [1.079, 1.834, 14.256], [0.928, 6.899, 6.994], [2.892, 5.455, 8.571], [7.207, 5.324, 6.056], [6.142, 9.894, 11.152], [2.165, 8.131, 14.68], [1.98, 3.432, 10.018], [9.811, 3.879, 14.424], [7.379, 0.928, 16.34], [1.539, 0.11, 21.891], [10.284, 8.215, 23.901], [6.68, 6.661, 20.245], [3.031, 6.029, 16.872], [3.287, 1.527, 22.375], [10.292, 6.361, 20.175], [0.826, 7.22, 14.871], [6.788, 0.157, 23.846], [8.352, 7.188, 18.15], [10.285, 6.775, 22.378], [2.03, 4.834, 15.637], [6.801, 4.943, 18.549], [6.903, 2.905, 18.603], [5.035, 7.89, 22.088], [1.059, 1.262, 17.484], [0.45, 0.375, 15.655], [8.443, 1.343, 18.192], [5.036, 9.363, 23.476], [8.547, 5.361, 21.892], [3.286, 0.157, 23.847], [8.533, 7.887, 22.09], [10.268, 2.657, 18.427], [3.371, 1.047, 20.045], [4.941, 6.719, 17.83], [6.782, 8.216, 23.904], [5.036, 2.641, 22.084], [6.787, 5.406, 23.847], [5.036, 4.112, 23.475], [1.596, 5.522, 19.652], [3.441, 7.346, 15.383], [10.289, 5.406, 23.851], [3.286, 5.408, 23.849], [3.287, 8.217, 23.902], [8.547, 0.11, 21.892], [1.538, 5.36, 21.892], [10.288, 0.155, 23.849], [8.462, 5.594, 19.637], [8.713, 3.629, 19.5], [8.536, 2.638, 22.089], [3.302, 6.438, 20.302], [10.227, 1.277, 20.185], [9.26, 1.306, 15.763], [1.535, 7.888, 22.091], [7.375, 9.274, 17.254], [10.464, 5.322, 15.655], [3.284, 6.778, 22.376], [6.784, 6.777, 22.378], [1.536, 9.362, 23.477], [9.842, 9.013, 16.369], [6.882, 1.491, 20.303], [5.105, 3.334, 19.464], [5.041, 0.114, 21.891], [10.288, 2.966, 23.899], [8.536, 9.361, 23.477], [6.784, 2.967, 23.9], [1.539, 2.638, 22.087], [1.538, 4.112, 23.476], [8.505, 0.204, 19.858], [3.288, 2.966, 23.901], [6.879, 9.416, 19.974], [4.956, 5.28, 19.562], [6.785, 1.528, 22.376], [10.029, 4.359, 17.3], [4.64, 9.18, 18.672], [8.54, 4.112, 23.476], [5.188, 0.29, 19.738], [5.74, 1.152, 18.0], [6.311, 7.982, 18.694], [10.288, 1.525, 22.375], [5.037, 5.363, 21.89], [1.214, 3.599, 19.361], [3.314, 2.465, 17.943], [9.64, 9.307, 18.918], [3.316, 4.764, 18.396], [7.828, 10.142, 14.384], [7.169, 4.341, 14.554], [2.435, 0.089, 12.954], [0.285, 9.845, 13.883], [9.349, 8.341, 14.326], [7.132, 2.877, 16.581], [2.574, 8.394, 13.158], [1.525, 10.004, 19.547], [8.812, 6.334, 15.055], [3.81, 7.78, 11.214], [4.618, 9.248, 16.23], [4.878, 3.369, 15.017], [3.214, 4.108, 13.386], [5.055, 9.572, 12.244]]}, "structure_after_r2SCAN": {"cell_angstrom": [10.5, 10.5, 29.0], "elements": "O O O O O Si Si O Si Si Si Si O O O O O O Si O O O Si O Si Si O Si Si O O O O O O Si O O O O Si O O O O Si Si Si O O O Si Si Si O O O O O O O Si O O O Si O O Si Si O O Hf O O O Hf Hf O O O O Hf O O Hf O O Hf O Hf O O O Hf O O O O O Hf Hf O O O O O O O Hf O O O O O O O Hf Hf Hf Hf O O O O O Hf O O Hf Hf O O Hf Hf O O Hf Hf O Hf Hf O O Sr O O O Sr Ho O Ho O O Sr O Sr Sr O Sr O", "tags": "00011101110100101100001110110011101000110001010010101100001001111000111112211211212111211122221112222112222221121112112221112222221211211211122111111111111111111", "positions_angstrom": [[0.65, 7.372, 8.549], [7.923, 1.244, 8.778], [8.606, 9.774, 5.765], [2.685, 9.402, 15.288], [2.792, 9.819, 10.715], [7.374, 7.157, 9.897], [7.054, 9.508, 6.208], [6.483, 8.455, 10.314], [8.333, 2.805, 9.157], [6.113, 4.386, 10.882], [3.577, 5.791, 7.14], [5.397, 1.809, 14.313], [9.646, 9.429, 8.072], [1.666, 3.479, 5.213], [8.939, 7.587, 10.094], [0.365, 2.667, 7.311], [0.613, 3.43, 12.2], [2.991, 5.462, 11.294], [6.63, 6.561, 6.943], [2.725, 1.775, 6.834], [2.504, 6.864, 6.541], [7.392, 6.573, 8.388], [9.308, 8.458, 17.346], [5.688, 0.564, 15.315], [8.034, 0.718, 13.085], [6.426, 0.661, 8.515], [5.667, 0.393, 9.905], [0.722, 2.775, 10.713], [10.016, 9.482, 6.504], [9.395, 3.806, 5.44], [1.099, 1.226, 11.144], [9.834, 2.851, 9.845], [4.181, 1.56, 13.285], [0.58, 0.2, 6.321], [7.584, 0.037, 11.673], [1.262, 1.297, 7.324], [8.175, 3.65, 7.753], [7.003, 2.709, 5.514], [6.695, 5.962, 10.743], [4.763, 4.158, 9.924], [0.353, 3.848, 6.164], [1.536, 0.612, 8.753], [5.041, 6.431, 7.232], [5.816, 4.234, 12.428], [3.737, 4.37, 6.394], [10.57, 2.544, 13.515], [5.783, 1.675, 5.823], [3.136, 2.977, 5.829], [6.947, 1.844, 13.612], [4.432, 2.27, 5.096], [2.068, 6.55, 17.768], [7.929, 3.869, 6.167], [3.163, 4.603, 9.972], [1.442, 10.447, 10.198], [6.676, 9.743, 7.78], [6.801, 7.912, 6.038], [5.627, 1.62, 7.458], [6.175, 0.134, 5.381], [9.368, 1.631, 12.874], [0.434, 5.36, 6.781], [0.163, 8.031, 6.088], [10.085, 8.395, 9.255], [0.286, 9.319, 10.359], [7.285, 3.434, 10.226], [1.372, 1.741, 14.099], [0.928, 6.899, 6.994], [2.892, 5.455, 8.571], [7.207, 5.324, 6.056], [6.182, 9.909, 11.118], [2.513, 7.915, 14.512], [2.024, 3.4, 9.948], [10.066, 3.713, 14.52], [7.736, 0.707, 16.14], [2.038, -0.186, 21.654], [10.783, 7.92, 23.664], [7.177, 6.383, 19.96], [3.464, 5.789, 16.695], [3.786, 1.231, 22.137], [10.78, 6.122, 19.952], [1.143, 7.054, 14.719], [7.287, -0.139, 23.608], [8.784, 6.985, 17.814], [10.784, 6.48, 22.14], [2.238, 4.66, 15.561], [7.26, 4.667, 18.258], [7.333, 2.638, 18.42], [5.534, 7.594, 21.85], [1.475, 1.06, 17.273], [0.831, 0.226, 15.453], [8.862, 1.075, 17.963], [5.535, 9.067, 23.239], [9.046, 5.066, 21.654], [3.785, -0.138, 23.61], [9.032, 7.592, 21.852], [10.707, 2.379, 18.327], [3.832, 0.767, 19.812], [5.404, 6.476, 17.531], [7.281, 7.92, 23.667], [5.535, 2.346, 21.847], [7.286, 5.11, 23.609], [5.535, 3.817, 23.237], [2.078, 5.296, 19.455], [3.795, 7.075, 15.137], [10.788, 5.111, 23.614], [3.785, 5.112, 23.612], [3.786, 7.922, 23.664], [9.046, -0.186, 21.654], [2.037, 5.064, 21.655], [10.787, -0.14, 23.612], [9.053, 5.275, 19.156], [9.124, 3.288, 19.334], [9.035, 2.343, 21.852], [3.804, 6.188, 20.071], [10.707, 1.029, 19.913], [9.631, 1.109, 15.557], [2.034, 7.592, 21.853], [7.775, 9.071, 16.988], [10.736, 5.265, 15.626], [3.784, 6.482, 22.139], [7.283, 6.481, 22.14], [2.035, 9.067, 23.239], [10.231, 8.876, 16.096], [7.338, 1.2, 20.076], [5.559, 3.091, 19.285], [5.54, -0.182, 21.654], [10.787, 2.67, 23.661], [9.036, 9.066, 23.239], [7.283, 2.671, 23.663], [2.038, 2.343, 21.85], [2.038, 3.816, 23.239], [8.94, -0.073, 19.628], [3.787, 2.67, 23.664], [7.35, 9.142, 19.715], [5.454, 5.029, 19.356], [7.284, 1.233, 22.138], [10.246, 4.553, 17.454], [5.083, 8.905, 18.447], [9.038, 3.816, 23.238], [5.636, -0.005, 19.516], [6.177, 0.898, 17.8], [6.778, 7.696, 18.454], [10.786, 1.23, 22.137], [5.536, 5.067, 21.653], [1.673, 3.373, 19.1], [3.794, 2.211, 17.692], [10.068, 9.07, 18.64], [3.78, 4.52, 18.186], [8.123, 10.009, 14.18], [7.403, 4.264, 14.574], [2.867, -0.109, 12.838], [0.682, 9.704, 13.675], [9.729, 8.223, 14.091], [7.518, 2.646, 16.387], [2.855, 8.184, 12.98], [1.996, 9.709, 19.307], [9.133, 6.254, 14.882], [3.932, 7.655, 11.01], [5.047, 8.954, 16.005], [5.09, 3.214, 15.058], [3.385, 3.97, 13.353], [5.079, 9.585, 12.201]]}, "notes_on_the_results": {"known_limit": "Where our DFT code holds a lanthanide's 4f shell in the core, it uses pslibrary's PAW files with an added f projector. That projector was set by agreement with VASP, so a repeat in VASP isn't wholly independent. "}, "run_times": ["melt and quench of 2 cells with the learned potential PET-MAD, 64 runs (161 atoms): 2,515 to 6,656 s each on 4 vCPUs (AMD EPYC, Intel Xeon).", "r²SCAN relaxation in our DFT code, 128 runs (161 atoms): 128 to 1,848 s each on 16 vCPUs (AMD EPYC, Intel Xeon).", "HSE06 single point in our DFT code, 4 runs (161 atoms): 502 to 836 s each on 16 vCPUs (AMD EPYC, Intel Xeon)."]}